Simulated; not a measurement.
{"formula": "RbSc(SeO3)2", "space_group": "P6_3mc", "property": "the band gap in LAK, TASK, mTASK or HLE17, semilocal stand-ins for a hybrid", "method": {"name": "a meta-GGA made for gaps, starting from the crystal as relaxed in r²SCAN", "program": "VASP 6.6.1", "settings": {"functional": "TASK"}, "run_in": "TASK", "in_general": "Each meta-GGA is self-consistent on the ground state's structure and magnetic order, without spin–orbit coupling. Against measured gaps, our mean signed errors for s–p semiconductors and for insulators over 4.5 eV were: TASK +0.1 and −0.5 eV, mTASK +0.4 and +0.5, LAK −0.2 and −2.4, HLE17 −0.3 and −1.7, and r²SCAN −0.6 and −2.5. All were low for oxides with empty d shells, and TASK averaged −0.7 in oxides and fluorides. VASP gives the levels, and our own scripts find the band edges. Any check in GPAW calls Libxc through a wrapper of our own for LAK and HLE17, and makes some of its PAW files afresh."}, "values": {"band_gap_in_TASK_in_eV": 5.4, "excess_of_the_least_direct_gap_over_the_band_gap_in_TASK_in_eV": 0.03}, "structure": {"cell": {"a": 5.622, "c": 12.263}, "sites": [["Rb", "2b", "1/3", "2/3", 0], ["Sc", "2b", "1/3", "2/3", 0.3092], ["Se", "2a", 0, 0, 0.3441], ["Se", "2b", "1/3", "2/3", 0.6527], ["O", "6c", 0.1559, 0.8441, 0.4084], ["O", "6c", 0.4904, 0.5096, 0.7119]], "relaxed_in": "r²SCAN", "starting_structure": "a measured one from the Crystallography Open Database"}, "notes_on_the_results": {"notes": ["Band gap in TASK, by VASP, on the structure that r²SCAN gave: 5.40 eV, indirect, from a point near k = (0.08, 0, 0) to M. The least direct gap is 5.43 eV, at Γ. Here k is in the reciprocal axes of the conventional cell.", "Band gap in r²SCAN itself, by our DFT code in the ground state: 4.72 eV, indirect, from a point near k = (0.12, 0, 0) to Γ."]}, "run_times": {"this_calculation": ["VASP, TASK ground state and band-edge search (20 atoms, 32 k-points): 6.5 min on 16 vCPUs (AMD EPYC)."]}}